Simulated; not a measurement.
{"film": "amorphous In–Ga–Zn oxide (In:Ga:Zn = 1:4:1)", "defect": "one added H", "method": "Plane-wave PAW DFT in VASP 6.6.1, with the potentials In_d, Ga_d_GW, Zn, O and H, at 450 eV, in a periodic amorphous cell of about 72 metal atoms, made self-consistent at the one k-point (¼, ¼, ¼). Each run begins with a rough one in PBEsol, which in a charged cell gives a BRMIX warning, as it starts from neutral atoms. Every run is a single point at a structure that r²SCAN relaxed in our DFT code, in a cell that a learned potential had quenched. A defect's structure is a minimum from a search about one site. It needn't be the lowest there, nor its charge the stable one. The cell has one defect for about 100 O, and a uniform background cancels any charge. Its O are matched to the perfect film's by the least movement, which also names any vacant site, and a distance from the defect is from the nearest of that site and its H. r²SCAN and LAK are meta-GGAs, and HSE06 is a screened hybrid. A shift is a core electron's binding energy, as XPS sees it, less its element's mean in the perfect cell. An initial-state shift has no hole, and is that of the depth of r²SCAN's 1s level, for the metals too. A shift with the hole comes from the cost in total energy of taking an electron from one atom's O 1s, In 3d, Ga 2p or Zn 2p shell and out of the cell, while the valence electrons relax, without spin, and the atoms and the other core electrons are held. That cost less the 1s level's depth is set against its mean over eight O, or two atoms of that metal, drawn at random from the perfect cell, and the difference is added to the initial-state shift. A defect's cell is aligned with the perfect one on the levels of the half of the atoms that lie furthest from the defect. The atoms described are any hydroxyl's O, the nearest metal to any H on metal and, where electrons are trapped, the nearby metal or pair of metals whose spheres gain most s electrons in r²SCAN. Beside an H, those must also match the metals that hold the electrons in our DFT code. If that leaves no O or no metal, the most changed one is added, which is that within 4 Å whose 1s level the defect moves most, up or down. In, Ga and Zn count as bonded to O within 2.65, 2.35 and 2.5 Å, and to H within 2.45, 2.2 and 2.25, and H to O within 1.3.", "film's_making": "The film is modelled by 8 cubic, periodic and stoichiometric cells of 174 atoms, with no surface and no hydrogen of their own. A learned potential cooled each from a melt, at 10 K/ps from 1,900 to 700 K, at no pressure. r²SCAN relaxed the cells to zero pressure, though a cube keeps a shear stress of about 1 GPa, and aged them: it put a vacancy (neutral, and +2) or a proton at each O, or a hydride beside each metal atom, relaxed, undid that and relaxed again, and kept any form that was over 0.04 eV lower with no O–O or metal–metal bond. A wider search can still find lower ones. A sputtered or ALD film isn't made so, and its structure may differ.", "known_errors": "An initial-state shift can have the wrong sign beside a defect: in our first 450 or so defects, r²SCAN's hole added 0.4 to 1.0 eV at a hydroxyl, and took 0.3 to 1.0 eV from a metal with trapped electrons, 0.2 ± 0.1 from a hydride's metal and 0.1 ± 0.2 from an O beside a vacancy. Beside a charged defect that was alone, with no free carriers, the shifts would be roughly 0.2 eV higher for each positive charge and lower for each negative one, which can be 100% of them, and that isn't added. The few drawn atoms leave the zero of the shifts with a hole unsure by about 0.04 eV, or 8% of a shift of 0.5 eV. In five defects' cells, a cutoff of 600 eV or four k-points moved r²SCAN's shifts by at most 0.01 eV, or 2% of their mean size. Between gases, such shifts were within about 5% of those of PySCF with all electrons, though each metal had only two or three gases. No larger cell was tried, and no second code has repeated a film.", "lab_check": "Against hydroxyls' measured O 1s shifts in eight crystalline hydroxides and oxyhydroxides, r²SCAN's were 14% (0.16 eV) off on average, mostly too small, which passes our bar of 25%. LAK's and HSE06's were 12% off. In amorphous InGaZnO₄, ZnGa₂O₄ and ZnAl₂O₄, seven separations of O 1s from a metal's line, less the same in that metal's own oxide, were 92% (0.23 eV) off in r²SCAN, which misses that bar, though the sources themselves scatter by 0.1 to 0.3 eV. The shifts of metal–metal bonds in GaSe and InSe had the right sign and were 33% too small, but are too few for a test. No shift at a vacancy or a hydride was checked.", "series": "XPS shifts: added H atoms in amorphous In–Ga–Zn oxide (In:Ga:Zn = 1:4:1)", "cell": {"name": "cell 3, site 129", "atoms_with_no_defect": "In12 Ga48 Zn12 O102", "side_Å": 12.95, "film's_density_g/cm³": 5.53}, "charge": "−1", "hydrogen_is": "H on metal", "atoms_within_4_Å_of_the_defect_or_described_below,_by_their_numbers_in_this_cell,_xyz_in_Å": "H 174: 0.00 0.00 0.00; Ga 36: 0.33 1.42 -0.60; Ga 29: -1.95 -0.67 0.50; O 144: -1.13 -2.29 0.76; O 157: -1.88 0.32 2.03; O 129: -0.72 1.78 -2.05; O 123: 0.01 2.73 0.70; O 173: -0.61 -1.32 -2.42; O 143: 2.58 -0.81 0.88; O 88: -2.63 0.05 -1.08; O 80: 2.16 1.84 -0.51; In 5: -0.39 1.71 2.58; Ga 16: -1.84 0.26 -2.78; Ga 19: 3.38 0.43 -0.28; Ga 39: 1.17 -1.43 -2.89; O 168: 1.69 0.35 -2.98; Ga 58: 2.31 -0.30 2.61; O 155: 1.73 1.46 2.72; O 141: 0.86 -1.19 3.30; Zn 62: -0.05 -2.76 2.45; In 1: 2.66 -2.71 -0.04; O 120: 1.69 -2.91 -1.83; Zn 67: 1.99 3.32 1.00", "about_this_form": ["This form came from a search for H on metal, which usually isn't the lowest at this charge: in r²SCAN a hydroxyl beside a metal–metal bond is often lower.", "The film doesn't go back once this defect is undone, so its changes include a lasting rearrangement."], "atoms": [{"line": "O 1s of atom 157", "is": "the most changed O within 4 Å", "neighbours_(and_how_many_O_each_metal_has)": "Ga at 1.82 Å (4 O), In at 2.11 Å (5 O), In at 2.35 Å (5 O)", "from_the_defect_Å": 2.78, "in_the_perfect_film": "Ga at 1.83 Å (4 O), Ga at 1.89 Å (4 O), In at 2.20 Å (5 O)", "moved_from_there_Å": 1.7, "initial-state_shift_in_r²SCAN_eV": -0.32, "of_which_the_change_from_the_perfect_film_eV": -0.8, "shift_with_the_hole_eV": {"r²SCAN": -0.53, "LAK": -0.5, "HSE06": -0.53}}, {"line": "Ga 2p of atom 36", "is": "the nearest metal to an H on metal", "neighbours": "O at 1.83, 1.88 and 1.88 Å; H at 1.58 Å; nearest metal Zn at 2.99 Å", "from_the_defect_Å": 1.58, "in_the_perfect_film": "O at 1.82, 1.86, 1.88 and 1.89 Å; nearest metal Zn at 2.99 Å", "moved_from_there_Å": 0.31, "initial-state_shift_in_r²SCAN_eV": 0.34, "of_which_the_change_from_the_perfect_film_eV": -0.02, "shift_with_the_hole_eV": {"r²SCAN": 0.17, "LAK": 0.19, "HSE06": 0.14}}], "other_atoms_within_4_Å": {"columns": "the atom (and its neighbours), its distance from the defect in Å, its initial-state shift in r²SCAN, and the change in that from the perfect film, in eV", "rows": ["Ga 29 (4 O and 1 H, was 4 O) 2.12 0.01 -0.23", "O 144 (Ga2Zn) 2.67 0.36 -0.06", "O 129 (InGa3) 2.81 0.11 -0.12", "O 123 (InGa2Zn) 2.82 0.27 0.16", "O 173 (Ga3) 2.83 -0.13 -0.04", "O 143 (InGa2) 2.85 0.39 0.09", "O 88 (Ga3) 2.85 0.00 0.01", "O 80 (Ga3Zn) 2.88 0.47 0.12", "In 5 (5 O) 3.12 0.11 -0.17", "Ga 16 (6 O) 3.34 -0.53 0.01", "Ga 19 (4 O) 3.42 0.03 0.09", "Ga 39 (4 O) 3.43 0.14 0.07", "O 168 (InGa2) 3.44 0.07 0.07", "Ga 58 (4 O) 3.50 0.21 0.06", "O 155 (InGa2) 3.54 0.06 -0.06", "O 141 (Ga2Zn) 3.61 0.48 0.10", "Zn 62 (4 O) 3.69 0.05 0.02", "In 1 (5 O) 3.80 0.40 0.02", "O 120 (InGa2) 3.83 0.18 0.06", "Zn 67 (4 O) 4.00 0.37 0.09"]}, "initial-state_shifts_in_r²SCAN_of_the_cell's_102_O": {"mean_change_from_the_perfect_film_of_the_12_within_4_Å_eV": -0.04, "greatest_eV": {"here": 0.79, "at_the_same_sites_in_the_perfect_film": 0.74}, "number_over_+0.8_eV": {"here": 0, "at_the_same_sites_in_the_perfect_film": 0}}, "rough_addition_to_the_shifts_beside_the_defect_if_it_were_alone,_with_no_background_or_free_carriers,_as_a_point_charge_in_the_film's_calculated_static_permittivity_eV": -0.22, "mean_seconds_for_one_hole_on_16_vCPUs,_with_the_last_two_starting_from_r²SCAN's_orbitals": {"the start in PBEsol": 393, "r²SCAN": 682, "LAK": 664, "HSE06": 3682}, "run_times": ["r²SCAN ground state, with core levels and field gradients, in VASP, 2 runs (174 to 175 atoms): 761 to 998 s each on 16 vCPUs (AMD EPYC).", "single points with a core hole in r²SCAN, then LAK, then HSE06, in VASP, 2 runs (175 atoms): 5,392 to 5,456 s each on 16 vCPUs (AMD EPYC).", "LAK ground state, with core levels and field gradients, in VASP (175 atoms): 887 s on 16 vCPUs (AMD EPYC).", "HSE06 ground state, with core levels and field gradients, in VASP (175 atoms): 2,962 s on 16 vCPUs (Intel Xeon)."]}